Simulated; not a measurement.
{"formula": "CuZnGa", "space_group": "Pnma", "property": "plasma frequency and Fermi velocity", "method": {"name": "r²SCAN", "program": "The DFT code and BoltzTraP2 26.3.1", "known_error": "In our tests on 28 metals, its plasma frequencies missed the measured ones by 13% in the median and were mostly too high, most of all in the magnets Fe and FeSn, at 1.7 and 2.6 times the measured."}, "notes": ["BoltzTraP2 interpolated the bands from 3519 irreducible k-points. The sums over the Fermi surface are at 300 K, without spin–orbit coupling. The plasma frequency is Drude's, unscreened. All electrons are taken to have one mean free path λ, which isn't calculated. Correlations that make electrons heavier are left out."], "structure": {"cell": {"a": 7.888, "b": 3.774, "c": 6.025}, "sites": [["Cu", "4c", 0.1085, 0.25, 0.0019], ["Zn", "4c", 0.3826, 0.25, 0.7957], ["Ga", "4c", 0.3691, 0.25, 0.2235]], "relaxed_in": "r²SCAN", "starting_structure": "a calculated one from the Alexandria database"}, "values": {"plasma_frequency_eV": 7.22, "rms_fermi_velocity_1e5_m_per_s": 10.4, "resistivity_times_mean_free_path_1e-16_ohm_m2": 10.2, "lowest_plasma_frequency_eV": 6.52, "highest_plasma_frequency_eV": 8.06, "resistivity_times_mean_free_path_along_best_axis_1e-16_ohm_m2": 8.39, "resistivity_times_mean_free_path_along_worst_axis_1e-16_ohm_m2": 12.6}, "ground_state": {"method": "r²SCAN", "program": "dft", "energy_above_hull_meV_per_atom": 42, "magnetic_order": "none"}, "notes_on_the_results": {"notes": ["The plasma frequency is 8.06 eV along b, 6.99 along c and 6.52 along a, with a root mean square of 7.22. On their own k-mesh, these sums have 0.28 states per eV and atom at the Fermi level.", "The resistivity times λ is 8.39 × 10⁻¹⁶ Ω m² along b, 10.6 along c and 12.6 along a, with a harmonic mean of 10.2."]}, "run_times": {"this_property": ["r²SCAN single point with band energies, 12 runs (12 atoms, 240 k-points): from 12 s (bands at 84 k-points) to 43 s (bands at 1,173 k-points) on 16 vCPUs, summing to 4.5 min.", "BoltzTraP2, band interpolation and Boltzmann transport, 4 runs (12 atoms, 9 bands): from 19 s (84 irreducible k-points) to 33 s (1,326 irreducible k-points) on 4 vCPUs (AMD EPYC), summing to 99 s.", "BoltzTraP2, band interpolation and Boltzmann transport (12 atoms, 9 bands, 3,519 irreducible k-points): 64 s on 32 vCPUs (AMD EPYC).", "Together these used 1.9 vCPU-hours."]}}